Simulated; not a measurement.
{"formula": "CuRhO2", "space_group": "R-3m", "property": "band gap under pressure", "method": {"name": "r²SCAN, from cells of slightly less and more volume with the shape and atoms relaxed, at 0 K", "program": "dft", "known_error": "In our tests of r²SCAN on nine mostly stiff crystals without moments, the gap's dE/d ln V was on average 1.0 eV from the measured one and its dE/dP 7 meV per GPa, though a soft crystal's error per GPa can be many times that."}, "notes": ["The remaining notes are on the crystal's structure and ground state.", "r²SCAN puts Cu's and Ag's filled d levels too high, so such a compound's gap is typically 0.8 to 1.5 eV too narrow, and can close."], "caution": "Some of these results are doubtful; see the notes after them.", "structure": {"cell": {"a": 3.085, "c": 17.023}, "sites": [["Cu", "3a", 0, 0, 0], ["Rh", "3b", 0, 0, 0.5], ["O", "6c", 0, 0, 0.1072]], "relaxed_in": "r²SCAN", "starting_structure": "a measured one from the Crystallography Open Database"}, "values": {"gap_slope_with_pressure_meV_per_GPa": 7.7, "gap_slope_with_log_volume_eV": -1.33, "least_direct_gap_slope_with_log_volume_eV": -0.25, "hydrostatic_bulk_modulus_GPa": 173}, "ground_state": {"method": "r²SCAN", "program": "dft", "energy_above_hull_meV_per_atom": 0, "band_gap_eV": 0.99, "magnetic_order": "none"}, "notes_on_the_results": {"notes": ["With 2% less and more volume (steps of 0.02 in ln V), and the shape and atoms relaxed, the pressure changes by +3.59 and −3.33 GPa, which is a bulk modulus of 173 GPa. Each 1% of volume changes a by 0.47% and c by 0.06%.", "The r²SCAN gap changes by +26 meV when squeezed and by −27 meV when stretched, so dE/d ln V is −1.33 eV and dE/dP is 7.7 meV per GPa.", "The least direct gap changes by +5 meV when squeezed and by −6 meV when stretched, so its dE/d ln V is −0.25 eV and its dE/dP is 1.5 meV per GPa.", "A slope of under 1 eV in the volume is within the method's error, so even its sign is unsure."]}, "run_times": {"this_property": ["r²SCAN relaxation in a fixed cell, 5 runs (4 atoms, 864 k-points): from 7 s (1 step) to 14 s (3 steps) on 4 vCPUs (Intel Xeon), summing to 57 s.", "r²SCAN single point with band energies, 3 runs (4 atoms, 256 k-points, bands at 55 k-points): 2 to 3 s each on 4 vCPUs (Intel Xeon), summing to 8 s.", "Together these used 4.3 vCPU-minutes."]}}